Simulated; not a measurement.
{"formula": "CoMn5O12", "space_group": "C2/m", "property": "lattice thermal conductivity", "of": {"temperature_K": 300}, "method": {"name": "the phonons' Boltzmann equation with three-phonon, four-phonon and isotope scattering but none by spins, and wave-like tunnelling between branches, on forces from r²SCAN+U+rVV10", "program": "The DFT code, phono3py 4.13 and FourPhonon 1.3, with our own scripts for the force constants", "known_error": "In our test of r²SCAN+rVV10 near 300 K on 14 crystals of layers or chains, and none of molecules, it was typically a factor of 1.4 from the measured value, and mostly too high. None of those was a metal or a magnet, or held hydrogen."}, "notes": ["The conductivity is a mean over directions, for the perfect lattice as it is at 0 K, whether or not that survives to this temperature.", "The force constants were fitted to the forces in 78 randomly displaced supercells, with Born charges found by perturbation theory with PBEsol+U, on the crystal as relaxed in that, with a U of 3.32 eV on Co and 3.9 eV on Mn.", "Across weak bonds the value is the least sure: in three layered crystals, other random supercells moved it by 11 to 24%, and the ratio of the best direction to the worst by up to 37%.", "The forces are those of the ferromagnetic state that was calculated, at 0 K. Heat that the spins carry is left out, and so is their scattering of phonons. That scattering would lower the lattice's part, above all where the spins are disordered. In our test at 300 K, MnF₂, MnO and MnTe, and NiO and Fe₂O₃ with a U, came out at 0.7 to 1.4 times their measured conductivities, but Cr₂O₃ at 3.4 times.", "The strongest bonds set the cubic forces' share, which says little of a loosely held atom.", "The carriers' medians are weighted by the heat that each mode carries, and that of the free path needn't be the product of the other two. These medians follow whichever modes still carry the heat, so more scattering can raise them.", "The carriers' speed along a direction is only its part that way, and the figures that name no direction are of the mean.", "Branches are counted from the lowest at each wavevector.", "The phonons' mesh has 350 wavevectors, and a listed mode's share of the heat is that of all its equivalent wavevectors together. The modes nearest Γ also stand for the longer waves that the mesh misses, so their shares, and those of the lowest frequencies, depend on the mesh.", "Tunnelling between branches is in the conductivity, and is left out of the shares of the heat and of the medians.", "This cell is nearly made up of copies of a smaller one, whose branches it folds together, so tunnelling's share isn't settled. In our test, on structures that a learned potential relaxed and with its forces, practically pure MgO, Si and AlN in cells of 16 to 64 atoms got 11 to 25% less conductivity than in their own cells, and up to 22% of it counted as tunnelling, against under 1%.", "The crystal is taken as perfectly ordered, and any mixing of its elements on one kind of site, as in a solid solution, would usually lower the conductivity, and greatly if their masses differ widely.", "An element's sites are numbered in the order in which the structure lists them.", "The heat capacity and the diffusivity too are the vibrations' alone.", "Wavevectors q are in the reciprocal axes of the conventional cell.", "The remaining notes are on the crystal's structure and ground state.", "In our tests on oxides, the gap in r²SCAN with a U missed measured ones by 0.5 eV on average, and was about as often too wide as too narrow.", "r²SCAN+U+rVV10 can choose the wrong magnetic order, or give one to a crystal that really has none."], "values": {"conductivity_W_per_m_K": 99, "conductivity_by_axis_W_per_m_K": {"a": 160, "b": 140, "c": 8.7}, "principal_conductivities_W_per_m_K": [3.6, 140, 160], "isotopically_pure_conductivity_W_per_m_K": 99, "conductivity_in_100_nm_grains_W_per_m_K": 50, "conductivity_by_axis_within_one_100_nm_grain_W_per_m_K": {"a": 79, "b": 70, "c": 4.5}, "frequency_below_which_heat_is_carried_in_100_nm_grains_cm-1": {"50%": 180, "90%": 341}, "percent_of_heat_by_the_lowest_three_branches_in_100_nm_grains": 24, "lattice_thermal_diffusivity_mm2_per_s": 36, "isochoric_heat_capacity_MJ_per_m3_K": 2.72, "heat_carriers": {"median_free_path_nm": 86, "median_speed_km_per_s": 5.2, "median_lifetime_ps": 16, "percent_of_heat_capacity_that_carries_half_the_heat": 6.0}, "heat_carriers_along_the_best_direction": {"median_speed_km_per_s": 4.4, "median_lifetime_ps": 15, "percent_of_heat_capacity_that_carries_half_the_heat": 3.9}, "heat_carriers_along_the_worst_direction": {"median_speed_km_per_s": 1.8, "median_lifetime_ps": 29, "percent_of_heat_capacity_that_carries_half_the_heat": 0.28}, "frequency_below_which_heat_is_carried_cm-1": {"50%": 156, "90%": 308}, "percent_of_heat_by_frequency_cm-1": {"0 to 50": 5, "50 to 100": 22, "100 to 150": 22, "150 to 200": 19, "200 to 250": 11, "250 to 300": 10, "300 to 350": 6, "350 to 400": 3, "over 400": 3}, "percent_of_heat_by_branch": {"1": 8, "2": 10, "3": 10, "4": 10, "5": 15, "6": 12, "7 to 54": 34}, "modes_that_carry_the_most_heat": [{"branch": 2, "at": "q = (0, 1/5, 1/5)", "equivalent_wavevectors": 4, "frequency_cm-1": 45, "speed_km_per_s": 5.5, "lifetime_ps": 81, "percent_of_heat": 1.1}, {"branch": 4, "at": "q = (0, 1/5, 0)", "equivalent_wavevectors": 2, "frequency_cm-1": 69, "speed_km_per_s": 8.7, "lifetime_ps": 55, "percent_of_heat": 1.1}, {"branch": 5, "at": "q = (1/7, 0, 0)", "equivalent_wavevectors": 2, "frequency_cm-1": 85, "speed_km_per_s": 8.5, "lifetime_ps": 40, "percent_of_heat": 1.0}, {"branch": 5, "at": "q = (1/7, 1/5, 0)", "equivalent_wavevectors": 4, "frequency_cm-1": 108, "speed_km_per_s": 8.3, "lifetime_ps": 27, "percent_of_heat": 1.0}, {"branch": 4, "at": "q = (0, 1/5, 1/5)", "equivalent_wavevectors": 4, "frequency_cm-1": 70, "speed_km_per_s": 6.9, "lifetime_ps": 40, "percent_of_heat": 0.9}, {"branch": 2, "at": "q = (1/7, 0, 0)", "equivalent_wavevectors": 2, "frequency_cm-1": 55, "speed_km_per_s": 5.6, "lifetime_ps": 78, "percent_of_heat": 0.9}, {"branch": 2, "at": "q = (0, 1/5, 0)", "equivalent_wavevectors": 2, "frequency_cm-1": 44, "speed_km_per_s": 5.6, "lifetime_ps": 99, "percent_of_heat": 0.8}, {"branch": 5, "at": "q = (1/7, 1/5, 1/5)", "equivalent_wavevectors": 4, "frequency_cm-1": 108, "speed_km_per_s": 8.2, "lifetime_ps": 25, "percent_of_heat": 0.8}], "heat_capacity_weighted_anharmonic_linewidth_percent_of_frequency": 0.33, "cubic_forces_at_classical_thermal_displacements_percent_of_harmonic": 12, "four_phonon_percent_of_heat_carrying_phonons_scattering": 4, "tunnelling_percent_of_conductivity": null}, "structure": {"cell": {"a": 4.944, "b": 8.564, "c": 8.955, "beta": 79.4}, "sites": [["Co", "2a", 0, 0, 0], ["Mn", "2d", 0, 0.5, 0.5], ["Mn", "4g", 0, 0.3333, 0], ["Mn", "4h", 0, 0.1667, 0.5], ["O", "4i", 0.2028, 0, 0.3922], ["O", "4i", 0.3663, 0, 0.8933], ["O", "8j", 0.1298, 0.1654, 0.1067], ["O", "8j", 0.2025, 0.3332, 0.3921]], "relaxed_in": "r²SCAN+U+rVV10 (U = 2.3 eV on Co and 1.7 eV on Mn)", "starting_structure": "a calculated one from the Alexandria database"}, "ground_state": {"method": "r²SCAN+U+rVV10", "program": "dft", "energy_above_hull_meV_per_atom": 97, "magnetic_order": "ferromagnetic"}, "notes_on_the_results": {"notes": ["The direction of the lowest principal value lies along the normal to a and b.", "The conductivity would be 6% higher without four-phonon scattering, and 18% lower in the relaxation-time approximation.", "Our own correction for the longest sound waves, which phono3py's mesh samples poorly, gives 5% of the conductivity.", "The grains' walls are taken to scatter every phonon. The conductivity in grains includes 1.9 W/(m K) of tunnelling, which was calculated again with the walls' scattering added to the modes' widths. The values by axis within one grain include tunnelling.", "By the fitted force constants, the lowest optical mode at Γ is 38 cm⁻¹, moving the atoms mostly along a, with 53% of its kinetic energy on Mn (21% on Mn3 and 21% on Mn2), 35% on O (12% on O4 and 12% on O3) and 11% on Co; and the lowest mode of the waves that double the cell, at q = (0, 0, 1/2), is 25 cm⁻¹, moving the atoms mostly along a, with 64% of its kinetic energy on Mn (42% on Mn3 and 21% on Mn1) and 36% on O (24% on O4 and 12% on O1). Under 40 cm⁻¹ the fit can be off by tens of cm⁻¹, and can hide a weak instability. A mode can be low because its atoms are heavy, so these shares needn't show which atom is held most loosely.", "A separate calculation of its harmonic spectrum, by frozen waves, found no imaginary mode at its own wavevectors."]}, "run_times": {"this_property": ["Drawing of randomly displaced supercells: 3 s on 4 vCPUs (AMD EPYC).", "r²SCAN+U+rVV10 single point, 82 runs (spin-polarised): from 21 s (54 atoms, 2×2×2 k-mesh) to 3.9 min (90 atoms, 2×2×2 k-mesh) on 16 vCPUs, summing to 74 min.", "PBEsol+U single point, 4 runs (18 atoms, spin-polarised): from 9 s (30 k-points, light settings) to 18 s (60 k-points) on 4 vCPUs (Intel Xeon), summing to 50 s.", "PBEsol+U search for the lowest filling of the orbitals, 2 runs (18 atoms, spin-polarised, light settings): 10 s (12 k-points) and 56 s (18 k-points) on 4 vCPUs (Intel Xeon).", "PBEsol+U relaxation, 3 runs (18 atoms, spin-polarised): from 8 s (50 k-points, 2 steps) to 23 s (60 k-points, 11 steps) on 16 vCPUs (AMD EPYC), summing to 51 s.", "PBEsol+U single point with band energies, 3 runs (18 atoms, 245 k-points, spin-polarised): from 15 s (bands at 45 k-points) to 23 s (bands at 121 k-points) on 16 vCPUs (AMD EPYC), summing to 56 s.", "PBEsol+U DFPT permittivity and Born charges with their ground state (18 atoms, 75 k-points, further k-points of its own for the field's response, spin-polarised): 6.2 min on 16 vCPUs (Intel Xeon).", "phono3py and FourPhonon, phonon Boltzmann transport with three-phonon scattering and randomly sampled four-phonon processes, after a fit of force constants to given forces (18 atoms, 350 three-phonon q-points): 5.6 min on 16 vCPUs (AMD EPYC).", "Together these used 24 vCPU-hours."]}}